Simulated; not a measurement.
{"formula": "Ru2Al3", "space_group": "I4/mmm", "property": "Raman spectrum", "method": {"name": "harmonic modes at Γ, from force constants by perturbation theory in r²SCAN", "program": "The DFT code, with our own scripts for the modes and their symmetries", "known_error": "In our tests on 8 metals, half of 23 measured Raman lines were met within 2.1%, but three were 13 to 15% off."}, "notes": ["The lines' areas aren't calculated.", "The k-points can move a metal's low modes far: in our tests a denser mesh raised one by half in one metal, and made a large imaginary one real in another."], "caution": "Some of these results are doubtful; see the notes after them.", "values": {"lines_allowed_by_symmetry": 4, "strongest_line_cm-1": null, "strongest_line_percent_of_area": null, "strongest_line_efficiency_1e-9_per_cm_per_sr": null, "total_efficiency_1e-9_per_cm_per_sr": null, "lines": [{"frequency_cm-1": 149, "symmetry": "Eg", "kinetic_energy_and_motion": "Ru 94%"}, {"frequency_cm-1": 184, "symmetry": "A1g", "kinetic_energy_and_motion": "Ru 94%"}, {"frequency_cm-1": 364, "symmetry": "Eg", "kinetic_energy_and_motion": "Al 94%"}, {"frequency_cm-1": 404, "symmetry": "A1g", "kinetic_energy_and_motion": "Al 94%"}], "optical_modes_by_where_symmetry_allows_them": {"Raman": "2A1g + 2Eg", "infrared": "2A2u + 2Eu"}}, "structure": {"cell": {"a": 3.077, "c": 14.282}, "sites": [["Ru", "4e", 0, 0, 0.3942], ["Al", "2a", 0, 0, 0], ["Al", "4e", 0, 0, 0.1939]], "relaxed_in": "r²SCAN", "starting_structure": "a calculated one from the Materials Project"}, "ground_state": {"method": "r²SCAN", "program": "dft", "energy_above_hull_meV_per_atom": 0, "magnetic_order": "none"}, "notes_on_the_results": {"notes": ["In r²SCAN the crystal has no gap, so any laser would be in resonance.", "A separate calculation of its harmonic spectrum, by frozen waves, found no imaginary mode at its own wavevectors."]}, "run_times": {"this_property": ["r²SCAN DFPT Γ-point phonons with their ground state (5 atoms, 1,600 k-points): 4.8 min on 16 vCPUs (Intel Xeon)."]}}